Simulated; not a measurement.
{"material": "amorphous SiO₂/largely crystalline HfO₂ with an oxide layer of 75% Ge and 25% Sr", "family": "dipole layers between amorphous silica and largely crystalline hafnia", "design": {"dopant": "Ge", "codopant": "Sr", "share": 25}, "added_cations_1e14_per_cm2": {"Ge": 5.44, "Sr": 1.81}, "method": "Learned potentials made this structure. NEP89 quenched the two films, and PET-MAD relaxed them, and then, with every mass set to 25 u, melted the middle of the stack at 5000 K, held it at 3200 K for 4.5 ps, cooled it to 1400 K in 9 ps and then to 100 K, and relaxed it. r²SCAN at 500 eV (PAW, Γ point, dipole correction) then relaxed it for up to 12 steps, towards 0.12 eV/Å. Atoms tagged 0 stayed where the potentials put them, and those tagged 2 moved as one body. The undoped stacks' and crystalline oxides' values were calculated beforehand in the DFT code, with the same PAW files. A threshold shift is the vacuum step of a blank, which is the same stack with a layer of HfO₂, less this stack's.", "check_against_measurements": "This method missed its check: for six elements, differences between mean shifts were 0.32 V off, where 0.25 was allowed and predicting no change gives 0.44. That supports a large change's direction, and not its size. The other quantities are unchecked. No measured shift was compared for Ge. Measured with Sr alone, in other stacks: the most negative of five caps of unknown dose (Kirsch et al., Applied Physics Letters, 2008), whose shifts were 0.25 to 0.6 V in size (Sivasubramani et al., VLSI Symposium 2007).", "limits": "There is no silicon channel, gate metal or fixed charge, and the layer was put at the interface by hand. The potentials have no explicit long-range electrostatics. PET-MAD's energies favour large dipoles more than r²SCAN's do, so it probably exaggerates differences between layers. The slab's free faces can set its gap. The melt's height is fixed by an assumed volume for each oxide, which the added thickness mostly repeats.", "note": "This is one small glass. Its step scatters from glass to glass by 0.6 to 1.2 V, depending on the layer, so only the mean of many is a prediction. A state's shares are as the DFT code divides it among the atoms, and another division would give other shares.", "zero_of_the_shifts": "The blank only adds HfO₂ to HfO₂, which should shift nothing, yet its vacuum step lies 0.26 ± 0.05 V from that of the stack with no layer, for an unknown cause. So the zero of these shifts is unsure by about that much, and those from the blank were mostly more negative than the measured ones.", "threshold_shift_of_all_cells_V": {"mean": -0.5, "standard_error": 0.07, "cells": 128, "mean_from_the_stack_with_no_layer": -0.235}, "r2SCAN": {"vacuum_step_hafnia_less_silica_eV": -0.818, "slab_gap_eV": 4.219, "highest_filled_state_shares": {"Si": 0.01, "O": 0.95, "Hf": 0.04, "Ge": 0.01, "Sr": 0.0}, "lowest_empty_state_shares": {"Si": 0.04, "O": 0.55, "Hf": 0.23, "Ge": 0.17, "Sr": 0.01}, "threshold_shift_V": 0.197, "largest_force_left_eV_per_angstrom": 0.1, "dopants": {"Ge": {"effective_coordination_number": 4.02, "oxygen_bond_angstrom": 1.769, "share_of_its_oxygens_on_Si": 0.42, "share_of_its_oxygens_on_Hf": 0.54}, "Sr": {"effective_coordination_number": 6.41, "oxygen_bond_angstrom": 2.588, "share_of_its_oxygens_on_Si": 0.71, "share_of_its_oxygens_on_Hf": 0.29}}, "Si_O_Si_bridges": 41, "oxygens_on_one_Si": 14, "O_O_bonds": 0}, "structure_from_the_learned_potentials": {"cell_angstrom": [10.5, 10.5, 30.0], "elements": "Si O O Si Si O O O O Si O O O Si O Si O Si O O O O Si O Si Si Si Si O O Si O O O Si Si Si Si O O O O Si O O O Si O O O O O O O O Si O O O O O O O O O Si O Si O Si O Si O O O Hf O O Hf O Hf Hf Hf O O Hf Hf O Hf O O O Hf O Hf O O O O O Hf Hf O O Hf O Hf O O O O O O Hf Hf O O Hf O O O O O Hf O Hf O O O Hf O Hf O O O Hf Hf O O Hf O O O O O O Ge Ge Sr O O O O O Ge O Ge Ge O O O O Ge O O Sr", "tags": "0111101011101010110111000111001100110100100001010011111111011110001000012122112121212112222112111121222122111121111221221211222222122112121121211111111111111111111111", "positions_angstrom": [[6.169, 8.598, 8.872], [4.493, 0.557, 12.756], [9.385, 3.159, 9.89], [9.944, 9.93, 11.322], [7.754, 5.969, 12.157], [3.147, 6.063, 7.113], [0.551, 3.217, 11.789], [7.966, 6.501, 6.369], [5.455, 8.11, 10.208], [7.466, 9.675, 13.045], [3.784, 3.583, 18.864], [3.481, 0.656, 8.532], [6.154, 6.057, 11.829], [1.668, 5.991, 7.803], [6.421, 8.532, 12.624], [1.436, 3.488, 6.504], [10.116, 7.088, 14.424], [5.726, 1.299, 11.997], [7.749, 8.847, 9.063], [8.524, 4.539, 11.913], [5.25, 1.307, 10.487], [0.048, 5.4, 10.517], [9.06, 3.06, 6.849], [9.16, 4.525, 7.494], [2.323, 1.757, 8.72], [9.833, 4.09, 11.091], [1.086, 7.013, 13.782], [1.459, 6.123, 10.791], [2.502, 4.258, 5.49], [5.231, 5.897, 5.713], [8.831, 7.845, 9.785], [7.897, 6.203, 13.738], [0.892, 1.212, 9.242], [1.892, 6.64, 9.283], [5.419, 7.602, 11.742], [3.513, 1.492, 13.641], [6.396, 6.218, 6.857], [8.775, 6.44, 15.082], [6.425, 4.864, 7.794], [9.197, 1.808, 7.883], [7.954, 7.521, 15.997], [5.918, 7.503, 7.712], [6.14, 3.351, 7.217], [2.119, 2.193, 7.168], [5.834, 2.175, 8.286], [2.691, 2.738, 9.984], [3.899, 4.96, 6.14], [7.089, 0.522, 12.233], [10.445, 3.09, 5.909], [4.702, 3.563, 6.468], [1.185, 7.002, 12.139], [5.934, 2.762, 12.718], [2.938, 2.721, 12.685], [0.831, 10.259, 12.114], [3.968, 7.413, 12.278], [2.129, 3.308, 11.396], [2.49, 4.91, 11.273], [9.309, 0.668, 10.481], [7.493, 2.953, 6.334], [5.908, 4.472, 14.785], [8.34, 7.065, 11.118], [10.115, 8.724, 10.243], [2.462, 0.5, 14.291], [9.209, 6.753, 8.7], [0.376, 6.528, 6.882], [5.028, 0.92, 8.951], [8.97, 9.398, 12.512], [9.854, 1.72, 9.365], [5.696, 10.062, 8.451], [9.309, 6.097, 7.252], [1.32, 4.409, 7.863], [4.952, 5.336, 15.865], [7.351, 10.187, 22.692], [7.273, 1.992, 15.358], [2.097, 2.452, 24.457], [5.601, 3.823, 22.982], [9.588, 6.487, 20.386], [7.781, 6.052, 18.535], [3.853, 6.407, 24.085], [1.791, 5.636, 14.336], [2.101, 3.822, 22.984], [5.586, 9.78, 18.822], [9.1, 9.073, 22.985], [7.079, 0.553, 19.449], [5.603, 5.261, 24.508], [7.516, 2.305, 20.415], [2.144, 4.928, 19.081], [7.349, 7.661, 22.5], [0.353, 6.408, 24.085], [0.348, 7.66, 22.5], [9.1, 7.703, 24.458], [1.932, 0.093, 17.079], [2.009, 10.19, 19.019], [5.602, 0.012, 24.508], [0.3, 1.322, 16.544], [1.52, 5.517, 17.246], [9.072, 3.557, 20.901], [8.786, 0.064, 17.078], [2.098, 7.702, 24.46], [0.19, 0.982, 18.673], [2.1, 9.072, 22.986], [7.352, 6.408, 24.084], [3.845, 7.66, 22.501], [10.36, 0.26, 14.865], [0.351, 1.159, 24.082], [0.351, 10.186, 22.694], [0.27, 2.383, 20.344], [5.471, 8.79, 20.7], [5.878, 10.497, 16.885], [1.73, 8.454, 14.26], [0.347, 2.41, 22.498], [3.912, 6.012, 19.148], [9.338, 2.62, 17.004], [9.057, 4.281, 17.85], [7.763, 7.238, 20.405], [9.101, 0.011, 24.508], [3.844, 2.41, 22.499], [5.619, 4.767, 19.151], [0.352, 4.937, 22.695], [2.101, 0.01, 24.509], [1.96, 1.161, 20.46], [5.598, 2.453, 24.453], [2.073, 3.662, 20.83], [3.756, 7.602, 20.332], [2.104, 5.26, 24.51], [3.851, 1.159, 24.083], [9.098, 2.453, 24.454], [3.851, 4.936, 22.695], [5.598, 7.702, 24.456], [9.101, 3.824, 22.982], [3.634, 4.383, 15.917], [7.352, 1.159, 24.081], [3.85, 10.186, 22.695], [9.194, 1.085, 20.621], [2.051, 8.849, 20.906], [5.6, 9.074, 22.984], [3.694, 2.273, 20.376], [7.346, 2.412, 22.498], [4.187, 0.686, 19.312], [9.062, 10.162, 19.17], [9.102, 5.262, 24.508], [9.049, 8.907, 20.913], [7.352, 4.939, 22.692], [5.522, 8.007, 17.611], [4.589, 6.703, 15.166], [7.369, 9.853, 14.625], [7.376, 0.349, 16.071], [0.402, 7.691, 20.541], [3.869, 8.881, 15.911], [6.058, 6.102, 20.529], [0.316, 8.861, 19.108], [3.515, 8.814, 18.73], [7.647, 8.563, 18.773], [7.343, 3.516, 18.794], [1.894, 4.583, 15.837], [5.599, 3.248, 20.768], [1.052, 10.066, 13.851], [5.987, 2.763, 14.523], [4.401, 2.071, 14.859], [9.11, 5.207, 16.049], [0.29, 3.88, 18.913], [1.267, 2.971, 15.777], [7.071, 7.277, 17.471], [1.76, 6.523, 20.251], [5.829, 5.368, 17.202], [4.139, 5.262, 13.103]]}, "structure_after_r2SCAN": {"cell_angstrom": [10.5, 10.5, 30.0], "elements": "Si O O Si Si O O O O Si O O O Si O Si O Si O O O O Si O Si Si Si Si O O Si O O O Si Si Si Si O O O O Si O O O Si O O O O O O O O Si O O O O O O O O O Si O Si O Si O Si O O O Hf O O Hf O Hf Hf Hf O O Hf Hf O Hf O O O Hf O Hf O O O O O Hf Hf O O Hf O Hf O O O O O O Hf Hf O O Hf O O O O O Hf O Hf O O O Hf O Hf O O O Hf Hf O O Hf O O O O O O Ge Ge Sr O O O O O Ge O Ge Ge O O O O Ge O O Sr", "tags": "0111101011101010110111000111001100110100100001010011111111011110001000012122112121212112222112111121222122111121111221221211222222122112121121211111111111111111111111", "positions_angstrom": [[6.169, 8.598, 8.872], [4.589, 0.64, 12.813], [9.413, 3.168, 9.904], [9.952, 9.955, 11.309], [7.788, 6.021, 12.172], [3.147, 6.063, 7.113], [0.574, 3.244, 11.804], [7.966, 6.501, 6.369], [5.474, 8.108, 10.208], [7.471, 9.764, 13.006], [3.857, 3.988, 18.765], [3.481, 0.656, 8.532], [6.183, 6.114, 11.875], [1.668, 5.991, 7.803], [6.412, 8.621, 12.615], [1.436, 3.488, 6.504], [10.19, 7.3, 14.372], [5.763, 1.378, 11.966], [7.749, 8.847, 9.063], [8.539, 4.576, 11.937], [5.202, 1.328, 10.485], [0.054, 5.425, 10.543], [9.06, 3.06, 6.849], [9.16, 4.525, 7.494], [2.323, 1.757, 8.72], [9.844, 4.108, 11.112], [1.148, 7.188, 13.716], [1.461, 6.167, 10.793], [2.502, 4.258, 5.49], [5.231, 5.897, 5.713], [8.845, 7.864, 9.776], [7.989, 6.333, 13.728], [0.892, 1.212, 9.242], [1.892, 6.64, 9.283], [5.434, 7.647, 11.756], [3.59, 1.61, 13.635], [6.396, 6.218, 6.857], [8.858, 6.674, 15.048], [6.425, 4.864, 7.794], [9.197, 1.808, 7.883], [8.036, 7.778, 15.926], [5.918, 7.503, 7.712], [6.14, 3.351, 7.217], [2.119, 2.193, 7.168], [5.834, 2.175, 8.286], [2.679, 2.784, 9.947], [3.899, 4.96, 6.14], [7.129, 0.595, 12.147], [10.445, 3.09, 5.909], [4.702, 3.563, 6.468], [1.201, 7.12, 12.079], [5.962, 2.869, 12.627], [3.002, 2.78, 12.624], [0.834, 10.345, 12.08], [3.963, 7.448, 12.226], [2.14, 3.353, 11.371], [2.488, 4.955, 11.264], [9.291, 0.67, 10.457], [7.493, 2.953, 6.334], [6.004, 4.652, 14.7], [8.36, 7.096, 11.111], [10.129, 8.749, 10.226], [2.52, 0.636, 14.27], [9.209, 6.753, 8.7], [0.376, 6.528, 6.882], [5.028, 0.92, 8.951], [8.974, 9.438, 12.498], [9.854, 1.72, 9.365], [5.696, 10.062, 8.451], [9.309, 6.097, 7.252], [1.32, 4.409, 7.863], [5.064, 5.579, 15.748], [7.415, 10.646, 22.593], [7.418, 2.188, 15.146], [2.161, 2.911, 24.358], [5.665, 4.282, 22.883], [9.634, 6.967, 20.325], [7.76, 6.401, 18.546], [3.917, 6.866, 23.986], [1.847, 5.811, 14.259], [2.165, 4.281, 22.885], [5.65, 10.196, 18.706], [9.164, 9.532, 22.886], [7.15, 0.952, 19.359], [5.668, 5.721, 24.409], [7.562, 2.707, 20.331], [2.239, 5.316, 18.992], [7.413, 8.12, 22.401], [0.417, 6.868, 23.986], [0.412, 8.12, 22.401], [9.165, 8.162, 24.359], [1.95, 0.388, 17.02], [2.097, 10.579, 18.979], [5.666, 0.471, 24.408], [0.335, 1.598, 16.486], [1.668, 5.848, 17.128], [9.118, 3.995, 20.765], [8.885, 0.371, 16.973], [2.162, 8.161, 24.361], [0.272, 1.34, 18.619], [2.164, 9.532, 22.887], [7.416, 6.867, 23.985], [3.91, 8.12, 22.402], [10.411, 0.506, 14.792], [0.415, 1.618, 23.983], [0.415, 10.645, 22.595], [0.34, 2.79, 20.258], [5.583, 9.246, 20.606], [5.977, 10.868, 16.793], [1.792, 8.628, 14.189], [0.411, 2.869, 22.399], [3.973, 6.424, 18.988], [9.394, 2.93, 17.016], [9.1, 4.591, 17.84], [7.787, 7.71, 20.341], [9.165, 0.47, 24.409], [3.908, 2.869, 22.4], [5.69, 5.215, 19.078], [0.416, 5.396, 22.596], [2.166, 0.47, 24.41], [2.041, 1.59, 20.38], [5.662, 2.912, 24.354], [2.152, 4.086, 20.741], [3.913, 7.979, 20.241], [2.168, 5.719, 24.41], [3.915, 1.618, 23.984], [9.162, 2.912, 24.355], [3.915, 5.396, 22.596], [5.662, 8.162, 24.357], [9.165, 4.283, 22.883], [3.739, 4.622, 15.795], [7.416, 1.619, 23.982], [3.914, 10.645, 22.596], [9.253, 1.527, 20.532], [2.189, 9.256, 20.812], [5.664, 9.533, 22.885], [3.771, 2.699, 20.284], [7.41, 2.872, 22.398], [4.266, 1.109, 19.224], [9.115, 10.564, 19.111], [9.166, 5.721, 24.409], [8.965, 9.396, 20.826], [7.416, 5.398, 22.593], [5.598, 8.352, 17.531], [4.694, 6.931, 15.03], [7.368, 10.012, 14.577], [7.478, 0.596, 15.954], [0.535, 8.049, 20.47], [3.903, 9.066, 15.859], [5.986, 6.632, 20.452], [0.38, 9.252, 19.108], [3.627, 9.218, 18.654], [7.73, 8.945, 18.64], [7.346, 3.869, 18.703], [1.996, 4.82, 15.781], [5.657, 3.724, 20.693], [1.084, 10.235, 13.822], [6.058, 2.945, 14.429], [4.473, 2.272, 14.812], [9.209, 5.494, 16.065], [0.386, 4.274, 18.828], [1.341, 3.225, 15.723], [7.148, 7.623, 17.403], [1.878, 6.909, 20.186], [5.917, 5.691, 17.091], [4.129, 5.309, 13.066]]}, "run_times": ["melt and quench of 2 cells with the learned potential PET-MAD, 64 runs (166 atoms): 2,012 to 7,295 s each on 4 vCPUs (AMD EPYC, Intel Xeon).", "r²SCAN relaxation, 128 runs (166 atoms): 103 to 1,021 s each on 16 vCPUs (AMD EPYC, Intel Xeon).", "HSE06 single point, 4 runs (166 atoms): 735 to 802 s each on 16 vCPUs (AMD EPYC, Intel Xeon)."]}